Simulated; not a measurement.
{"formula": "K2InNpO6", "space_group": "Fm-3m", "property": "spin–orbit splittings at the band edges", "method": {"name": "r²SCAN with spin–orbit coupling", "program": "dft", "known_error": "In our tests on 11 semiconductors with no atom heavier than tellurium, r²SCAN's split-off energies were typically 5% under the measured ones (in Carrier and Wei, arXiv:cond-mat/0403409), while its gaps are usually too narrow, and its spin splittings have had only one test against measurement (Sakano et al., arXiv:1205.3005)."}, "notes": ["The bands, and so the gap, were made self-consistent with spin–orbit coupling, with no atom moved.", "The crystal has an inversion, which with time reversal keeps every level twofold, so no band's spins are split.", "The remaining notes are on the crystal's structure and ground state.", "Where empty 5f levels set the gap, that in r²SCAN can be far narrower than a hybrid functional's, and we haven't tested it against measurement.", "With spin–orbit coupling a gap in r²SCAN is usually too narrow, so it needn't be nearer the real one than the gap without."], "structure": {"cell": {"a": 8.348}, "sites": [["K", "8c", 0.25, 0.25, 0.25], ["In", "4a", 0, 0, 0], ["Np", "4b", 0.5, 0.5, 0.5], ["O", "24e", 0.2589, 0, 0]], "relaxed_in": "r²SCAN", "starting_structure": "a calculated one from the Alexandria database"}, "values": {"r²SCAN_gap_without_the_coupling_eV": 1.22, "r²SCAN_gap_with_the_coupling_eV": 0.86, "valence_top_at": "L", "conduction_bottom_at": "X", "valence_spin_splitting_meV": 0, "valence_spin_splitting_coefficient_α_eV_Å": 0, "conduction_spin_splitting_meV": 0, "conduction_spin_splitting_coefficient_α_eV_Å": 0}, "ground_state": {"method": "r²SCAN", "program": "dft", "energy_above_hull_meV_per_atom": 36, "magnetic_order": "none"}, "notes_on_the_results": {"notes": ["Without the coupling, neither edge is a threefold level that lies clear of the other bands, so no split-off energy is given."]}, "run_times": {"this_property": ["r²SCAN+SOC single point with band energies (10 atoms, 4×4×4 k-mesh, with a search for the band edges over many further k-points): 28 s on 16 vCPUs (Intel Xeon)."]}}